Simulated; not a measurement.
{"formula": "TbV4Fe8", "space_group": "I4/mmm", "property": "surface energy and work function", "of": {"face": "(1 0 1)", "terminations": ["Fe, with V at 0.35 Å beneath it as cut", "TbV2Fe2, with Fe at 1.13 Å beneath it as cut"]}, "method": {"name": "r²SCAN on a slab", "program": "our DFT code", "known_error": "In our r²SCAN tests on four faces of Fe and Ni, work functions were 0.25 to 1.0 eV too low, and Fe's mean surface energy matched measurement; other magnets' are untested."}, "notes": ["The slab was started in the crystal's magnetic order, and no other was tried at the face.", "The surface stress is rough: in our test on one face of a metal, it went from 0.8 to 1.9 N/m with the mesh and the thickness.", "The moments are sizes, for each element's outermost atoms, however deep those lie. Each is within a sphere whose radius is about 0.4 of its atom's shortest bond, so a change in that bond at the face changes the value by that alone.", "The cut breaks 23.6 V–Fe (2.63 to 2.65 Å), 14.2 Fe–Fe (2.37 to 2.47 Å), 14.2 Tb–Fe (3.08 to 3.27 Å), 9.4 V–V (2.94 Å) and 2.4 Tb–V (3.09 Å) bonds per nm², for the two new faces together.", "The slab's two sides differ, so its energy and stress are their means, and any pair of numbers is in the order of the terminations.", "The slab is bare and stoichiometric. A learned potential (PET-OMat) chose its cut and starting positions, from which r²SCAN relaxed it, with its middle held. A reconstruction may have been missed, and no other thickness was tried.", "The remaining notes are on the crystal's structure and ground state.", "Tb is calculated as trivalent, with its 4f electrons held in the core, so their moment and levels are left out. Its PAW file is pslibrary's, regenerated with an added f projector that was set by agreement with VASP.", "r²SCAN puts the magnetic metals Cr, Fe and Co too low in energy beside many of their compounds, so one that has been made can seem unstable, most of all where that element is among its competing phases.", "r²SCAN can give a metal moments that are too large, or that the real one lacks, and can choose the wrong order."], "values": {"mean_surface_energy_J_per_m2": 2.35, "work_function_eV": [4.21, 4.05], "mean_tensile_surface_stress_averaged_over_directions_N_per_m": 1.5, "outer_atoms_move_out_from_slab_middle_A": [{"Fe": -0.17}, {"Tb": 0.08, "V": -0.17, "Fe": 0.05}], "moment_within_spheres_of_topmost_atoms_μB": [{"Fe": 3.02, "V": 2.09}, {"Fe": 2.95, "V": 2.06}], "their_moment_within_spheres_in_the_crystal_μB": [{"Fe": 2.57, "V": 1.38}, {"Fe": 2.32, "V": 1.38}]}, "structure": {"cell": {"a": 8.618, "c": 4.745}, "sites": [["Tb", "2a", 0, 0, 0], ["V", "8i", 0.3581, 0, 0], ["Fe", "8f", 0.25, 0.25, 0.25], ["Fe", "8j", 0.2727, 0.5, 0]], "relaxed_in": "r²SCAN", "starting_structure": "a calculated one from the Materials Project", "slab": {"atoms": 39, "thickness_A": 12.5, "surface_cell": {"a": 6.54, "b": 6.54, "gamma": 82.4}}}, "ground_state": {"method": "r²SCAN", "program": "our DFT code", "energy_above_hull_meV_per_atom": 76, "magnetic_order_without_4f_moments": "ferrimagnetic"}, "notes_on_the_results": {"notes": ["Another cut of this face gives 2.4 J/m², as the mean of its two sides."]}, "run_times": {"this_property": ["The learned potential PET-OMat, first guess at the structure, which DFT may not use (13 atoms): 9 s on 4 vCPUs (Intel Xeon).", "The learned potential PET-OMat, screening and relaxations of candidate slabs, 3 runs (at most 96 atoms): from 66 s (1 face) to 3.2 min (12 faces) on 16 vCPUs (AMD EPYC), summing to 5.6 min.", "Our DFT code, r²SCAN relaxation in a fixed cell, 5 runs (spin-polarised, cell with vacuum): from 2.0 min (26 atoms, 64 k-points, 5 steps) to 15 min (78 atoms, 20 k-points, 8 steps) on 16 vCPUs (AMD EPYC), summing to 30 min.", "Our DFT code, r²SCAN single point, 9 runs (spin-polarised): from 94 s (13 atoms, 1,296 k-points) to 10 min (78 atoms, 42 k-points, cell with vacuum) on 16 vCPUs (AMD EPYC), summing to 34 min.", "Together these used 19 vCPU-hours.", "These runs were for 5 cuts of its faces together."]}}